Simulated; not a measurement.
{"formula": "KLiZnSe2", "space_group": "I-4m2", "property": "refractive index and optical absorption", "method": {"name": "r²SCAN by independent particles, moved to HSE06's gap, without excitons, local fields, phonons or spin–orbit coupling", "program": "dft", "known_error": "In our tests on 54 crystals with direct gaps over 1.2 eV, it missed the refractive index measured below the gap by 3% on average, while Abbe numbers were about a quarter too high, and absorption near the edge was often only half the measured."}, "notes": ["The onsets share the error of HSE06's gap. In our tests on 150 semiconductors to which it gave 1 to 4 eV, HSE06 missed the measured gap by 0.3 eV on average, and was up to about 1 eV too narrow in ionic ones.", "The remaining notes are on the crystal's structure and ground state.", "The gap in r²SCAN is typically 20 to 30% too narrow, by our tests."], "caution": "Some of these results are doubtful; see the notes after them.", "structure": {"cell": {"a": 4.102, "c": 13.799}, "sites": [["K", "2a", 0, 0, 0], ["Li", "2c", 0, 0.5, 0.25], ["Zn", "2d", 0, 0.5, 0.75], ["Se", "4e", 0, 0, 0.355]], "relaxed_in": "r²SCAN", "starting_structure": "a calculated one, made by putting other elements into a structure from the Materials Project or the Crystallography Open Database and relaxing it with the learned potential PET-OMat"}, "values": {"refractive_index_at_long_wavelengths": 2.19, "electronic_permittivity": 4.81, "refractive_index_at_589_nm": 2.31, "refractive_index_at_589_nm_by_polarisation": {"across c": 2.32, "along c": 2.29}, "birefringence_at_long_wavelengths": 0.03, "birefringence_at_589_nm": 0.036, "abbe_number": 12, "onset_of_direct_absorption_at_1_per_μm_eV": 2.96, "onset_above_band_gap_eV": 0.09, "onset_of_direct_absorption_at_10_per_μm_eV": 3.75, "direct_absorption_at_589_nm_per_μm": 0, "efficiency_of_an_ideal_solar_cell_0.5_μm_thick_by_direct_absorption_percent": 4.9}, "ground_state": {"method": "r²SCAN", "program": "dft", "energy_above_hull_meV_per_atom": 0, "magnetic_order": "none"}, "notes_on_the_results": {"notes": ["Every transition is moved up by 0.45 eV, which makes the least direct gap 2.92 eV, as in HSE06. The band gap in HSE06 is 2.87 eV, and without phonons nothing is absorbed between the two.", "The transition across r²SCAN's least direct gap, at Γ, is allowed: its Kane energy 2|p|²/m is 2.88 eV, as a mean over polarisations (0.00 across c and 8.7 along c). Another strong transition lies only 0.03 eV higher, and isn't counted.", "The polarisations' onsets lie close together: their spread, from where one reaches 1 per μm to where all do, is 0.04 eV.", "Up to 10 eV, the mean ε₂, smoothed by 0.1 eV, has peaks of 2.9 at 4.2 eV, 9.4 at 6.5 eV and 8.4 at 7.3 eV.", "Sunlight (AM1.5G) offers 2.6 mA/cm² above the band gap of 2.87 eV, of which a film 500 nm thick on a mirror, with no reflection at its front, absorbs 2.1 by direct transitions. With only the radiative loss of a perfect absorber with that gap, a film's efficiency would be 4.9%.", "Spin–orbit coupling, which is left out, narrows the band gap by 0.08 eV, and may move the onsets by as much."]}, "run_times": {"this_property": ["HSE06 single point with band energies (5 atoms, 72 k-points, bands at 1 k-point): 10 s on 16 vCPUs (Intel Xeon).", "r²SCAN single point with independent-particle optics (5 atoms, 147 k-points, 51 bands, k·p interpolation between the k-points): 21 s on 4 vCPUs (Intel Xeon).", "r²SCAN single point with independent-particle optics (5 atoms, 147 k-points, 1 k-point for the optics, 10 empty bands): 8 s on 4 vCPUs (Intel Xeon).", "Together these used 4.6 vCPU-minutes."]}}